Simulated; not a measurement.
{"reaction": "SiH3(NEt2) + H2O → SiH2(NEt2)(OH) + H2", "what": "Exchange of H in (diethylamino)silane with H2O, in the gas", "ligands": {"NEt2": "diethylamido", "OH": "hydroxo"}, "about": "Each species is calculated as one uncharged molecule in vacuum, in its lowest form found, whatever its form in a real solid, liquid or vapour. Molecules are chosen to fill series, and some have never been made.", "series": ["Exchange of H in SiH3Z with H2O, in the gas", "Exchange of H in SiH3(NEt2) with a co-reactant, in the gas"], "method": {"program": "The DFT code, in Gaussian basis sets, with all electrons and scalar relativity (X2C).", "structures": "Shapes, conformers and spins were searched with the learned potential OrbMol-v2. The lowest few of each spin were then relaxed in PBE0-D3(BJ), which also gave the harmonic vibrations. That used x2c-TZVPPall on C and H, and the energies' basis on other atoms.", "energies": "Single points on those structures, each with a search for lower electronic states, in x2c-TZVPPall (quadruple zeta from K on) with added diffuse functions, and with no counterpoise correction. Open shells are unrestricted, and so is a singlet where that lowers it. Each species has the spin that is lowest in ωB97M-V, which is the main method. ωB97M(2) is a double hybrid.", "CCSD(T)": "On restricted Hartree–Fock orbitals, in x2c-TZVPPall, plus MP2's change on going to x2c-QZVPPall with added diffuse functions. Hf to Hg instead have cc-pwCVTZ-PP and cc-pwCVQZ-PP, with core potentials. The valence is correlated, with any shells just under it, and the rest is frozen. It isn't extrapolated to a complete basis.", "thermal_terms": "An ideal gas at 1 bar, of rigid rotors with PBE0-D3(BJ)'s unscaled harmonic vibrations. The entropy of modes under about 100 cm⁻¹ is damped by Grimme's formula. Only one conformer counts, so entropies and free energies of floppy molecules are rough. All the methods share these terms, and the spin–orbit shift.", "charges_and_bond_orders": "Intrinsic charges and spin populations come from the DFT code's own form of intrinsic atomic orbitals, and bond orders are Wiberg–Mayer indices in similar orbitals.", "spin_orbit_coupling": "Only degenerate radicals' first-order lowering is counted, from their PBE0 orbitals, or for a free atom from the DFT code's built-in PBE atom."}, "check_against_measurements": "On 30 measured exchange enthalpies (nearly all the mean, per ligand, of replacing all of a centre's halides, methyls or hydrides with HF or water), ωB97M-V is off by a mean of 5 kJ/mol (11%), and passes the marks that were set beforehand. Its changes between like molecules are 19% off, and 58 of the 58 clear ones have the right sign. The other methods' mean errors are PBE0-D3(BJ) 15% on 32, r²SCAN-D4 10% on 32, ωB97M(2) 9.7%, CCSD(T) 7.6%. Cases that the two ωB97M functionals were probably fitted to don't count for those.", "check_of_the_search": "Of 139 random reactions that were searched again, with 2.5 times the effort and other random starts, 0 of 263 species and 2 of 32 saddles came out over 4 kJ/mol lower. The largest fall in a barrier was 41 kJ/mol (13%). The reaction enthalpies moved by a mean of 0.1 kJ/mol (0.04%). That leaves out 1 whose repeat hadn't ended.", "products_less_reactants": {"enthalpy_at_298_K_kJ_per_mol": {"ωB97M-V": -97.8, "PBE0-D3(BJ)": -90.1, "r²SCAN-D4": -101.6, "ωB97M(2)": -97.5, "CCSD(T)": -98.8}, "agreement": "The 5 values agree on its sign. They span 11 kJ/mol, or 12% of ωB97M-V's.", "its_parts_kJ_per_mol": {"ωB97M-V electronic energy": -87.6, "spin–orbit shift": 0.0, "PBE0-D3(BJ) zero-point energy": -12.0, "heating to 298 K": 1.8}, "PBE0-D3(BJ)_entropy_at_298_K_J_per_mol_K": -34, "ωB97M-V_Gibbs_energy_at_1_bar_kJ_per_mol": {"298 K": -88, "500 K": -81, "700 K": -76}, "D3(BJ)_dispersion's_part_of_PBE0's_value_kJ_per_mol": -2.4}, "barrier": {"path": "One step, in the reactant's spin, in which one molecule of the co-reactant binds to the centre, and passes a hydrogen to the leaving ligand's donor atom. No other mechanism was searched, and one may be faster. Any complex of the two reactants isn't calculated here. Where a Lewis acid meets a base such as NH3 or H2O, the barrier from their complex can be higher by 100 kJ/mol or more.", "search": "It's the lowest found in 40 tries with the learned potential OrbMol-v2, refined in PBE0-D3(BJ). Only the potential's own saddle, which lies close by, was followed downhill to both sides.", "check_against_measurements": "This kind of step is unchecked, as the check had no such case. A check on 9 measured activation energies (of β-hydride elimination from alkyls of B, Al and Ga, and of the decay of SiH4, Si2H6 and GeH4) missed its marks, as only 5 gave a saddle in PBE0. With ωB97M-V added for such saddles, 9 of the same cases give one, and ωB97M-V is off by a mean of 10 kJ/mol (6.3%), and most on Si2H6, whose saddle lies under its products. Its changes between like molecules are 83% off, and too few are clear for a verdict.", "from_the_separate_reactants_to_the_saddle_without_tunnelling": {"enthalpy_at_298_K_kJ_per_mol": {"ωB97M-V": 122.8, "PBE0-D3(BJ)": 114.2, "r²SCAN-D4": 107.8, "ωB97M(2)": 128.6, "CCSD(T)": 131.2}, "agreement": "The 5 values agree on its sign. They span 23 kJ/mol, or 19% of ωB97M-V's.", "its_parts_kJ_per_mol": {"ωB97M-V electronic energy": 129.1, "spin–orbit shift": 0.0, "PBE0-D3(BJ) zero-point energy": 0.4, "heating to 298 K": -6.7}, "PBE0-D3(BJ)_entropy_at_298_K_J_per_mol_K": -165, "ωB97M-V_Gibbs_energy_at_1_bar_kJ_per_mol": {"298 K": 172, "500 K": 206, "700 K": 239}, "D3(BJ)_dispersion's_part_of_PBE0's_value_kJ_per_mol": -7.2}, "saddle_in_PBE0-D3(BJ)": {"imaginary_wavenumber_cm⁻¹": 1157, "breaking": [{"bond": "O–H", "length_Å": 1.128, "order": 0.47}, {"bond": "Si–H", "length_Å": 1.758, "order": 0.4}], "forming": [{"bond": "H–H", "length_Å": 1.134, "order": 0.29}, {"bond": "Si–O", "length_Å": 1.888, "order": 0.43}], "moving_hydrogen's_intrinsic_charge_e": 0.32, "centre's_intrinsic_charge_e": 0.96, "atoms_Å": "Si 0.000 0.000 0.000; H 1.405 0.193 -0.495; H -1.497 -0.808 0.444; H -0.791 0.947 -0.828; C 1.733 2.187 2.270; C 1.608 0.678 2.140; N 0.304 0.236 1.672; C -0.710 0.168 2.709; C -0.647 -1.117 3.519; H 0.971 2.596 2.935; H 1.617 2.663 1.294; H 2.711 2.464 2.671; H 2.371 0.315 1.447; H 1.817 0.204 3.105; H -0.605 1.032 3.374; H -1.696 0.258 2.253; H -1.387 -1.109 4.322; H -0.849 -1.977 2.877; H 0.336 -1.256 3.972; O -0.088 -1.679 -0.859; H -0.983 -1.606 -0.176; H 0.589 -2.305 -0.581"}}, "rates": {"method": "Transition-state theory for this one path, with no tunnelling or recrossing, for a free precursor molecule in 100 Pa of the co-reactant. It's capped where the step or its reverse would outrun the collisions of hard spheres 5 Å across. Where the two bind by over about 90 kJ/mol, most of the precursor can be held as their complex, and reacts more slowly than this. It's the forward rate alone, in the high-pressure limit, so a small molecule at a reactor's pressure can be far slower, and a surface far faster. The rates aren't checked against measurements, and an error of 10 kJ/mol changes one 8-fold at 300 °C. The methods share their entropies, whose error can be tenfold too, and isn't in the spread.", "200 °C": {"log10_of_the_rate_per_s": {"ωB97M-V": -12.2, "PBE0-D3(BJ)": -11.3, "r²SCAN-D4": -10.5, "ωB97M(2)": -12.8, "CCSD(T)": -13.1}, "spread_across_methods_in_powers_of_ten": 2.6, "in_ωB97M-V": {"set_by": "the saddle", "ΔH_kJ_per_mol": 122, "log10_of_the_prefactor_of_exp(−ΔH/RT)_per_s": 1.3}}, "300 °C": {"log10_of_the_rate_per_s": {"ωB97M-V": -9.8, "PBE0-D3(BJ)": -9.0, "r²SCAN-D4": -8.4, "ωB97M(2)": -10.3, "CCSD(T)": -10.5}, "spread_across_methods_in_powers_of_ten": 2.1, "in_ωB97M-V": {"set_by": "the saddle", "ΔH_kJ_per_mol": 122, "log10_of_the_prefactor_of_exp(−ΔH/RT)_per_s": 1.4}}, "400 °C": {"log10_of_the_rate_per_s": {"ωB97M-V": -8.0, "PBE0-D3(BJ)": -7.4, "r²SCAN-D4": -6.9, "ωB97M(2)": -8.5, "CCSD(T)": -8.7}, "spread_across_methods_in_powers_of_ten": 1.8, "in_ωB97M-V": {"set_by": "the saddle", "ΔH_kJ_per_mol": 123, "log10_of_the_prefactor_of_exp(−ΔH/RT)_per_s": 1.5}}}, "species": [{"species": "SiH3(NEt2)", "name": "(diethylamino)silane", "formula": "C4H13NSi", "spin": "singlet", "starts_relaxed": {"by the learned potential": 32, "by DFT, until clearly higher": 3}, "in_PBE0-D3(BJ)": {"bonds_to_the_centre": [{"ligand": "H", "count": 2, "distances_Å": {"Si–H": 1.486}, "bond_order": 0.94, "relaxed_force_constant_N_per_m": 279, "ligand's_intrinsic_charge_e": -0.14}, {"ligand": "H", "count": 1, "distances_Å": {"Si–H": 1.497}, "bond_order": 0.89, "relaxed_force_constant_N_per_m": 264, "ligand's_intrinsic_charge_e": -0.17}, {"ligand": "NEt2", "count": 1, "distances_Å": {"Si–N": 1.716}, "bond_order": 0.9, "relaxed_force_constant_N_per_m": 422, "ligand's_intrinsic_charge_e": -0.33}], "angles_degrees": {"H–Si–H": [107, 111], "H–Si–N": [108, 116]}, "centre's_charge_e": {"intrinsic": 0.78, "Bader": 2.83}, "dipole_moment_D": 1.19, "highest_filled_level_eV": -6.34, "orbital_gap_eV": 6.12, "zero_point_energy_kJ_per_mol": 431.2, "entropy_at_298_K_J_per_mol_K": 389, "strongest_harmonic_infrared_bands_[cm⁻¹,km/mol]": [[972, 349], [1232, 136], [2149, 175], [2213, 217], [3125, 86]], "atoms_Å": "Si 0.000 0.000 0.000; H 1.128 -0.502 -0.828; H -1.266 -0.701 -0.338; H -0.195 1.442 -0.351; C 2.005 1.199 2.777; C 1.722 -0.152 2.136; N 0.367 -0.321 1.645; C -0.693 -0.312 2.636; C -0.598 -1.451 3.636; H 1.388 1.362 3.662; H 1.808 2.013 2.076; H 3.050 1.262 3.088; H 2.402 -0.301 1.293; H 1.956 -0.949 2.850; H -0.728 0.644 3.178; H -1.646 -0.389 2.105; H -1.461 -1.437 4.306; H -0.575 -2.414 3.122; H 0.296 -1.376 4.257"}}, {"species": "H2O", "name": "water", "formula": "H2O", "smiles": "O", "spin": "singlet"}, {"species": "SiH2(NEt2)(OH)", "name": "(diethylamino)(hydroxy)silane", "formula": "C4H13NOSi", "spin": "singlet", "starts_relaxed": {"by the learned potential": 36, "by DFT, until clearly higher": 3}, "in_PBE0-D3(BJ)": {"bonds_to_the_centre": [{"ligand": "H", "count": 2, "distances_Å": {"Si–H": 1.487}, "bond_order": 0.89, "relaxed_force_constant_N_per_m": 278, "ligand's_intrinsic_charge_e": -0.18}, {"ligand": "NEt2", "count": 1, "distances_Å": {"Si–N": 1.706}, "bond_order": 0.9, "relaxed_force_constant_N_per_m": 454, "ligand's_intrinsic_charge_e": -0.33}, {"ligand": "OH", "count": 1, "distances_Å": {"Si–O": 1.654}, "bond_order": 0.76, "relaxed_force_constant_N_per_m": 439, "ligand's_intrinsic_charge_e": -0.47}], "angles_degrees": {"H–Si–H": [113], "H–Si–N": [106, 110], "H–Si–O": [102, 110], "N–Si–O": [117]}, "centre's_charge_e": {"intrinsic": 1.14, "Bader": 2.98}, "dipole_moment_D": 2.09, "highest_filled_level_eV": -6.52, "orbital_gap_eV": 6.23, "zero_point_energy_kJ_per_mol": 449.5, "entropy_at_298_K_J_per_mol_K": 413, "strongest_harmonic_infrared_bands_[cm⁻¹,km/mol]": [[838, 134], [923, 204], [934, 110], [2206, 127], [2243, 114]], "atoms_Å": "Si 0.000 0.000 0.000; H 0.006 -1.316 0.691; H 1.342 0.615 -0.107; C -1.793 1.516 -2.798; C -0.517 0.714 -2.592; N -0.614 -0.305 -1.562; C -1.396 -1.483 -1.886; C -0.728 -2.401 -2.897; H -1.655 2.260 -3.585; H -2.071 2.035 -1.879; H -2.627 0.876 -3.093; H 0.294 1.395 -2.318; H -0.213 0.255 -3.539; H -1.568 -2.041 -0.962; H -2.389 -1.195 -2.253; H -0.557 -1.898 -3.850; H -1.357 -3.272 -3.094; H 0.235 -2.747 -2.520; O -0.817 1.114 0.910; H -1.716 0.904 1.159"}}, {"species": "H2", "name": "hydrogen", "formula": "H2", "smiles": "[H][H]", "spin": "singlet"}], "run_times": ["search over shapes, conformers and spins, with the learned potential OrbMol-v2, 4 runs (2 to 20 atoms): 10 to 62 s each on 4 vCPUs (AMD EPYC).", "PBE0-D3(BJ) relaxations and vibrations, in the DFT code, 2 runs (19 to 20 atoms): 48 to 65 s each on 8 vCPUs (AMD EPYC).", "single points in four functionals, with PBE0's charges and bond orders, in the DFT code, 3 runs (19 to 22 atoms): 47 to 109 s each on 8 vCPUs (AMD EPYC).", "PBE0-D3(BJ) relaxations and vibrations, in the DFT code, 2 runs (2 to 3 atoms): 3 to 7 s each on 4 vCPUs (AMD EPYC).", "single points in four functionals, with PBE0's charges and bond orders, in the DFT code, 2 runs (2 to 3 atoms): 10 to 13 s each on 4 vCPUs (AMD EPYC).", "CCSD(T) in a triple-zeta basis, and MP2 in a quadruple-zeta one, in the DFT code, 3 runs (19 to 22 atoms): 98 to 371 s each on 16 vCPUs (AMD EPYC).", "CCSD(T) in a triple-zeta basis, and MP2 in a quadruple-zeta one, in the DFT code, 2 runs (2 to 3 atoms): 3 s each on 4 vCPUs (AMD EPYC).", "search for the saddle point, with the learned potential OrbMol-v2 (22 atoms): 510 s on 4 vCPUs (AMD EPYC).", "PBE0-D3(BJ) saddle search and vibrations, in the DFT code (22 atoms): 91 s on 8 vCPUs (AMD EPYC)."]}